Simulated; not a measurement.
{"material": "amorphous AlN", "defect": "interstitial Ti", "method": "These results are calculated by density functional theory, in the hybrid HSE06 unless a key names another functional. The film is modelled by 6 periodic cells, with no surface, which were chosen from 12 for a low energy and a wide gap. First the learned potential PET-MAD-S 1.6 quenched them from the melt at about 100 K/ps, with springs to keep hot anions from pairing. r²SCAN then aged each by keeping whichever of over 100 local disturbances lowered it, and r²SCAN+rVV10 relaxed it to zero stress. Plain r²SCAN then relaxed its atoms once more. Each site is a random hollow of a cell. The film only relaxes about the defect, and isn't melted or annealed with it, so an impurity that was there during growth may be bonded otherwise. The search can move the defect by a bond or more, and to another place at each charge. Our plane-wave PAW DFT code relaxed each charge at fixed volume and spin, first in r²SCAN (500 eV) from distorted starts and from the neighbouring charges' structures, and then in HSE06 (450 eV) from the best of those, at the k-point (¼, ¼, ¼), with Γ too for the band edges. Spin–orbit coupling and zero-point motion are left out. Charged cells have Kumagai and Oba's correction, and vertical levels that of Gake et al., both in our own code, with the film's dielectric constants from perturbation theory in r²SCAN, at Γ in one to three of its cells.", "known_error": "In our tests, mostly on vacancies, H and main-group guests in oxides and nitrides, a site's thermodynamic level in HSE06 moved by 0.05 eV in VASP at the same structures (root mean square), by 0.2 in a cell four times as large, and by 0.2 with 60% more starts, which moved a mean of six sites by 0.1. Most hardly moved, and a few by 1 eV or more. Those starts moved HSE06's vertical levels by 0.4 eV, and formation energies in both HSE06 and r²SCAN by 0.2, apart from two sites in Si₃N₄. Where we compared them, HSE06's gaps of such cells lay from about 1.5 eV under measured ones (SiO₂ and AlN) to about 1 over (Nb₂O₅), so whether a level near an edge is in a real film's gap isn't settled.", "check_against_measurements": "We found no measured level of an identified defect in an amorphous nitride. In HSE06, eleven vertical levels in amorphous oxides were 0.9 eV from measured absorption, photoemission and detrapping energies (root mean square), which misses our bar of 0.6, though an absorption also has the attraction that these leave out. The error in a change was 1.2 eV, against 2.1 for predicting none. HSE06's thermodynamic levels in two silicate glasses failed against redox potentials in melts: under 80% of pairs were in order, and changes were worse than predicting none. A melt compensates each charge and these cells don't, and the errors follow the defect's charge, by about 1 eV for each unit.", "definitions": "A level is the Fermi level at which two relaxed charges are equal in energy, whatever barrier lies between them. A vertical level keeps the atoms of its first charge, and has no attraction between electron and hole. Each method's edges are its own highest filled and lowest empty levels of the same cell with nothing added. They can be tail states, and they and the film's own traps can lie on the miscoordinated atoms that a fast quench leaves. U is the level at which a charge gains an electron less that at which it loses one. It is given only at sites where every carrier is on or beside the defect, and the spin on the Ti changes in both steps with no bond between anions made or broken, so its mean needn't be the difference of the mean levels. A carrier counts as spread if under about half of it lies in a sphere of 15 atoms' volume. So small a cell can't hold a shallow, hydrogen-like state. A state with no unpaired electron is spin-restricted. Each method has its own state of each charge, which is the lowest that it found, except that one with a spread carrier has to be 0.7 eV lower to count, and one with a carrier trapped elsewhere 0.5 eV. Charges that weren't tried can be lower, as the film itself can trap further carriers. A bond is any contact within 0.45 Å of the covalent radii's sum that no third atom bridges at over 80°. Formation energies have the Fermi level at the method's own valence edge, and exchange atoms with ω-Ti. They leave out what the glass itself gained, where undoing the defect shows a gain. If the Ti held all the change, its formal valence would be the charge. An atom's spin or share is that in its Voronoi cell.", "charges_tried": ["+3", "+2", "+1", "0"], "charges_left_out_as_too_large_for_the_cell": ["+4"], "site": "3 of 6", "place_angstrom": [5.34, 4.21, 2.26], "the_host_cells_atoms_by_number_of_bonds_in_r2scan": {"Al": {"4": 52, "5": 2}, "N": {"3": 3, "4": 48, "5": 3}}, "structure_before_relaxing_made_from_the_r2scan_host": {"lattice_angstrom": [[10.705, 0.008, -0.05], [0.007, 10.596, -0.036], [-0.052, -0.034, 10.426]], "positions_angstrom": {"Al1": [0.18, 5.6, 6.19], "Al2": [9.74, 8.95, 0.03], "Al3": [0.81, 7.41, 4.49], "Al4": [8.64, 6.79, 5.51], "Al5": [7.85, 10.58, 8.71], "Al6": [9.98, 5.23, 3.28], "Al7": [3.62, 3.82, 0.92], "Al8": [7.0, 4.4, 2.62], "Al9": [1.84, 9.58, 0.05], "Al10": [10.07, 8.92, 7.12], "Al11": [5.59, 8.86, 8.34], "Al12": [6.46, 2.64, 7.84], "Al13": [5.96, 7.33, 3.9], "Al14": [3.19, 8.7, 2.7], "Al15": [0.47, 6.68, 9.17], "Al16": [4.3, 9.15, 5.43], "Al17": [2.91, 1.41, 4.51], "Al18": [7.41, 5.04, 7.98], "Al19": [2.12, 4.31, 3.84], "Al20": [-0.01, 2.29, 3.28], "Al21": [10.33, 1.39, 9.77], "Al22": [5.8, 7.03, 6.64], "Al23": [6.03, 1.78, 0.34], "Al24": [1.86, 9.56, 5.66], "Al25": [9.73, 3.55, 8.34], "Al26": [4.44, 5.4, 8.62], "Al27": [6.27, 4.8, 10.29], "Al28": [8.94, 8.24, 2.96], "Al29": [2.64, 1.92, 9.81], "Al30": [7.32, 9.58, 5.58], "Al31": [3.19, 8.3, 8.06], "Al32": [1.85, 4.06, 8.41], "Al33": [8.57, 0.94, 3.85], "Al34": [0.53, 4.23, 0.77], "Al35": [9.81, 0.95, 6.47], "Al36": [3.13, 6.24, 6.01], "Al37": [1.28, 0.94, 7.89], "Al38": [5.68, 10.45, 3.06], "Al39": [5.76, 1.91, 4.73], "Al40": [8.4, 3.54, 5.39], "Al41": [3.64, 7.24, 0.07], "Al42": [3.62, 3.23, 6.63], "Al43": [4.62, 9.96, 0.2], "Al44": [8.93, 6.2, 0.75], "Al45": [4.25, 5.97, 2.02], "Al46": [0.58, 10.03, 2.76], "Al47": [4.13, 0.78, 7.37], "Al48": [8.62, 3.26, 1.11], "Al49": [0.91, 7.22, 1.64], "Al50": [5.06, 4.71, 4.13], "Al51": [3.23, 1.11, 2.06], "Al52": [6.83, 8.67, 0.51], "Al53": [8.11, 7.39, 8.66], "Al54": [8.48, 0.32, 1.46], "N55": [9.85, 3.17, 10.23], "N56": [0.58, 10.27, 6.71], "N57": [6.72, 3.4, 0.99], "N58": [0.59, 3.99, 2.74], "N59": [9.0, 1.91, 2.27], "N60": [4.45, 5.41, 0.15], "N61": [7.79, 5.81, 9.69], "N62": [6.46, 10.6, 1.27], "N63": [7.19, 8.9, 9.14], "N64": [4.9, 6.19, 5.27], "N65": [6.61, 1.32, 9.07], "N66": [4.46, 1.24, 3.45], "N67": [10.4, 7.02, 3.04], "N68": [0.54, 9.0, 1.15], "N69": [2.75, 3.11, 5.08], "N70": [5.2, 2.13, 6.54], "N71": [2.11, 7.81, 9.44], "N72": [4.82, 8.82, 3.64], "N73": [5.82, 8.92, 6.45], "N74": [8.43, 8.01, 1.15], "N75": [1.66, 8.97, 3.89], "N76": [5.11, 8.23, 0.43], "N77": [7.69, 7.96, 4.39], "N78": [6.9, 0.4, 4.43], "N79": [9.37, 5.09, 5.05], "N80": [5.91, 5.89, 2.78], "N81": [3.18, 10.01, 1.32], "N82": [4.1, 2.0, 0.57], "N83": [2.02, 3.67, 10.25], "N84": [10.42, 1.91, 7.93], "N85": [4.74, 7.16, 8.19], "N86": [9.12, 0.07, 10.19], "N87": [3.3, 0.11, 5.81], "N88": [2.81, 7.11, 1.82], "N89": [0.28, 5.02, 7.99], "N90": [6.64, 3.56, 4.31], "N91": [1.51, 1.14, 3.07], "N92": [8.14, 3.51, 7.27], "N93": [2.87, 8.1, 6.28], "N94": [10.35, 7.49, 5.97], "N95": [7.57, 6.6, 7.03], "N96": [9.39, 10.05, 2.99], "N97": [3.17, 4.89, 7.42], "N98": [8.66, 4.9, 2.04], "N99": [3.66, 4.38, 2.74], "N100": [1.35, 0.59, 9.76], "N101": [5.85, 4.27, 8.54], "N102": [9.58, 2.03, 4.94], "N103": [4.12, 9.98, 8.68], "N104": [2.76, 2.12, 7.95], "N105": [9.89, 8.01, 8.79], "N106": [0.11, 6.04, 0.43], "N107": [8.57, 10.18, 6.89], "N108": [1.65, 5.79, 4.98], "Ti109": [5.34, 4.21, 2.26]}}, "gap_in_hse06_ev": 3.42, "gap_in_r2scan_ev": 2.65, "levels": [{"charges": "+3/+2", "above_valence_edge_in_hse06_ev": 1.5, "below_conduction_edge_in_hse06_ev": 1.93, "above_valence_edge_in_r2scan_ev": 0.67}, {"charges": "+2/+1", "above_valence_edge_in_hse06_ev": 1.9, "below_conduction_edge_in_hse06_ev": 1.53, "above_valence_edge_in_r2scan_ev": 1.32}, {"charges": "+1/0", "above_valence_edge_in_hse06_ev": 2.55, "below_conduction_edge_in_hse06_ev": 0.88, "above_valence_edge_in_r2scan_ev": 1.96}], "vertical_levels": [{"from_charge": "+3", "to_charge": "+2", "above_valence_edge_in_hse06_ev": 2.48, "below_conduction_edge_in_hse06_ev": 0.95}, {"from_charge": "+2", "to_charge": "+3", "above_valence_edge_in_hse06_ev": -0.35, "below_conduction_edge_in_hse06_ev": 3.77, "notes_on_hse06": ["Here it lies within the valence band."]}, {"from_charge": "+2", "to_charge": "+1", "above_valence_edge_in_hse06_ev": 2.75, "below_conduction_edge_in_hse06_ev": 0.67}, {"from_charge": "+1", "to_charge": "+2", "above_valence_edge_in_hse06_ev": 0.89, "below_conduction_edge_in_hse06_ev": 2.53}, {"from_charge": "+1", "to_charge": "0", "above_valence_edge_in_hse06_ev": 3.32, "below_conduction_edge_in_hse06_ev": 0.11}, {"from_charge": "0", "to_charge": "+1", "above_valence_edge_in_hse06_ev": 1.79, "below_conduction_edge_in_hse06_ev": 1.64}], "u_by_charge_in_hse06_ev": {"+2": 0.4, "+1": 0.65}, "states_in_hse06": [{"charge": "+3", "unpaired_electrons": 1, "carriers": "on or beside the defect", "lowest_of_the_charges_tried_at_fermi_levels": "below 1.50 eV", "formation_energy_in_r2scan_ev": -1.75, "correction_included_in_hse06_ev": 2.35, "bonds_of_the_added_Ti": "N at 1.95, N at 2.09, N at 2.12, N at 2.13, N at 2.18 Å", "atoms_with_most_spin": [{"atom": "Ti109", "spin": 0.82}], "other_minima": [{"uncorrected_energy_over_this_in_hse06_ev": 0.15, "unpaired_electrons": 1}], "unpaired_electrons_tried_in_either_method": [1], "starts": {"HSE06": 2, "r²SCAN": 13}, "largest_force_ev_per_angstrom": 0.04, "relaxed_positions_of_atoms_that_moved_over_0.15_angstrom": {"Al7": [3.44, 4.0, 0.76], "Al8": [7.09, 4.61, 2.77], "Al23": [6.06, 1.67, 0.19], "Al39": [5.8, 1.85, 4.87], "Al40": [8.79, 3.49, 5.59], "Al45": [4.35, 6.07, 1.93], "Al51": [3.04, 1.03, 1.99], "N69": [3.02, 3.22, 4.96], "N76": [5.1, 8.12, 0.57], "N90": [6.31, 3.48, 4.06], "Ti109": [5.13, 2.81, 2.4]}}, {"charge": "+2", "unpaired_electrons": 0, "carriers": "on or beside the defect", "lowest_of_the_charges_tried_at_fermi_levels": "above 1.50 eV and below 1.90 eV", "formation_energy_in_r2scan_ev": -1.08, "correction_included_in_hse06_ev": 1.31, "bonds_of_the_added_Ti": "N at 1.83, N at 1.88, N at 1.96, Al at 2.46, Al at 2.69 Å", "other_minima": [{"uncorrected_energy_over_this_in_hse06_ev": 0.18, "unpaired_electrons": 2}], "unpaired_electrons_tried_in_either_method": [0, 2], "starts": {"HSE06": 2, "r²SCAN": 16}, "largest_force_ev_per_angstrom": 0.028, "relaxed_positions_of_atoms_that_moved_over_0.15_angstrom": {"Al7": [3.52, 3.85, 0.66], "Al17": [2.73, 1.19, 4.47], "Al19": [1.85, 4.41, 3.79], "Al22": [5.89, 7.21, 6.77], "Al39": [6.02, 1.84, 4.93], "Al40": [8.55, 3.52, 5.43], "Al45": [4.17, 5.84, 2.11], "Al50": [5.55, 4.89, 4.73], "Al51": [3.12, 1.1, 1.96], "N58": [0.43, 3.97, 2.71], "N64": [5.01, 6.47, 5.39], "N69": [2.71, 3.03, 4.85], "N73": [5.81, 9.07, 6.53], "N80": [5.79, 5.75, 2.97], "N83": [1.94, 3.63, 10.1], "N90": [6.83, 3.5, 4.38], "N99": [3.22, 4.29, 2.43], "Ti109": [4.12, 3.22, 3.62]}}, {"charge": "+1", "unpaired_electrons": 1, "carriers": "on or beside the defect", "lowest_of_the_charges_tried_at_fermi_levels": "above 1.90 eV and below 2.55 eV", "formation_energy_in_r2scan_ev": 0.25, "correction_included_in_hse06_ev": 0.47, "bonds_of_the_added_Ti": "N at 1.88, N at 1.91, N at 1.94, Al at 2.55, Al at 2.61 Å", "atoms_with_most_spin": [{"atom": "Ti109", "spin": 0.59}, {"atom": "Al39", "spin": 0.2, "from_the_added_atom_angstrom": 2.6, "bonds": "N at 1.84, N at 1.86, N at 1.91, Ti at 2.61 Å"}], "other_minima": [{"uncorrected_energy_over_this_in_hse06_ev": 0.28, "unpaired_electrons": 1}, {"uncorrected_energy_over_this_in_hse06_ev": 0.47, "unpaired_electrons": 3, "carriers": "some trapped elsewhere in the film"}], "unpaired_electrons_tried_in_either_method": [1, 3], "starts": {"HSE06": 3, "r²SCAN": 15}, "largest_force_ev_per_angstrom": 0.01, "relaxed_positions_of_atoms_that_moved_over_0.15_angstrom": {"Al7": [3.54, 3.81, 0.65], "Al11": [5.54, 8.85, 8.55], "Al17": [2.64, 1.08, 4.41], "Al19": [1.89, 4.36, 3.77], "Al22": [5.9, 7.21, 6.75], "Al29": [2.66, 1.87, 9.65], "Al32": [1.87, 4.0, 8.25], "Al39": [6.08, 2.06, 4.99], "Al40": [8.62, 3.56, 5.46], "Al42": [3.7, 3.21, 6.43], "Al45": [4.16, 5.8, 2.12], "Al50": [5.52, 4.84, 4.71], "Al51": [2.98, 1.03, 1.87], "N58": [0.44, 3.97, 2.7], "N64": [5.03, 6.45, 5.37], "N66": [4.21, 1.13, 3.29], "N69": [2.64, 2.92, 4.84], "N73": [5.79, 9.07, 6.56], "N76": [5.12, 8.34, 0.25], "N80": [5.79, 5.78, 2.94], "N83": [1.96, 3.61, 10.08], "N90": [7.0, 3.64, 4.45], "N91": [1.36, 1.08, 2.94], "N99": [3.25, 4.25, 2.41], "N104": [2.74, 2.12, 7.79], "Ti109": [4.07, 3.03, 3.63]}}, {"charge": "0", "unpaired_electrons": 2, "carriers": "on or beside the defect", "lowest_of_the_charges_tried_at_fermi_levels": "above 2.55 eV", "formation_energy_in_r2scan_ev": 2.21, "bonds_of_the_added_Ti": "N at 1.94, N at 1.94, N at 2.06, Al at 2.54, Al at 2.60 Å", "atoms_with_most_spin": [{"atom": "Ti109", "spin": 1.19}, {"atom": "Al39", "spin": 0.26, "from_the_added_atom_angstrom": 2.6, "bonds": "N at 1.84, N at 1.89, N at 1.92, Ti at 2.60 Å"}], "other_minima": [{"uncorrected_energy_over_this_in_hse06_ev": 0.06, "unpaired_electrons": 2}], "unpaired_electrons_tried_in_either_method": [0, 2, 4], "starts": {"HSE06": 2, "r²SCAN": 15}, "largest_force_ev_per_angstrom": 0.027, "relaxed_positions_of_atoms_that_moved_over_0.15_angstrom": {"Al7": [3.52, 3.82, 0.64], "Al11": [5.55, 8.85, 8.53], "Al17": [2.64, 1.13, 4.4], "Al19": [1.9, 4.32, 3.79], "Al22": [5.91, 7.2, 6.73], "Al29": [2.65, 1.87, 9.64], "Al32": [1.9, 3.97, 8.21], "Al39": [6.07, 2.1, 5.0], "Al40": [8.63, 3.57, 5.48], "Al42": [3.72, 3.24, 6.31], "Al45": [4.14, 5.79, 2.13], "Al50": [5.48, 4.81, 4.67], "Al51": [2.95, 1.01, 1.85], "N58": [0.43, 3.96, 2.71], "N64": [5.04, 6.45, 5.35], "N66": [4.17, 1.08, 3.25], "N69": [2.57, 2.91, 4.86], "N73": [5.81, 9.06, 6.56], "N76": [5.12, 8.34, 0.23], "N80": [5.8, 5.82, 2.9], "N81": [3.1, 9.91, 1.24], "N83": [1.95, 3.6, 10.06], "N90": [7.04, 3.68, 4.49], "N91": [1.34, 1.06, 2.91], "N97": [3.24, 4.84, 7.28], "N99": [3.19, 4.26, 2.37], "N104": [2.73, 2.11, 7.79], "Ti109": [4.13, 3.0, 3.51]}}]}